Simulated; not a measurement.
{"material": "a (111) superlattice of perovskite SrTiO₃ and CaTiO₃, with 1 and 1 planes of cations in turn, stress-free", "wanted": "its permittivity, soft modes and gap, as a capacitor's dielectric", "series": ["a (111) superlattice of perovskite SrTiO₃ and another oxide, with 1 and 1 planes of cations in turn, stress-free: that oxide changes", "a (hkl) superlattice of perovskite SrTiO₃ and CaTiO₃, with 1 and 1 planes of cations in turn, stress-free: the layers' plane changes", "a (111) superlattice of perovskite SrTiO₃ and CaTiO₃, stress-free: the number of planes of each changes"], "method": "Plane-wave PAW DFT in VASP 6.6.1 (a patched build, r10), at 0 K and without spin, in a neutral periodic cell, Sr₄Ca₄Ti₈O₂₄. It has a cutoff of 600 eV, mostly the GW potentials, a correction for Pulay stress, and 8 k-points, moved a quarter of a step off Γ. The learned potential PET-MAD searched for distortions from 34 shaken starts, and PBEsol relaxed its lowest minimum. Each functional relaxed the atoms and the lattice itself, and went on downhill wherever a vibration at Γ was unstable, alone or with a strain, whose stiffness was taken from the learned potential. So only distortions with this cell's period were tried. Force constants are by central differences: along all 117 directions in PBEsol, and along the soft and polar ones (19 in r²SCAN+rVV10 and 20 in the LDA) in the others, with PBEsol's between the rest. Optical permittivities and Born charges are by perturbation theory, which VASP doesn't have for meta-GGAs. So each permittivity that is labelled r²SCAN+rVV10 has that functional's structure and forces, but PBEsol's optical part and Born charges on that structure. For fields of 1 MV/cm, the atoms are relaxed at fixed strain under the field's forces on their zero-field Born charges, with the symmetry that the field leaves. Gaps are on a finer mesh through Γ. A hybrid's is for the r²SCAN+rVV10 structure, as PBEsol's gap there plus the hybrid's change from it on a coarse mesh. The dielectric-dependent hybrid is PBE0 with its share of exact exchange set to 1 over PBEsol's mean optical permittivity there.", "definitions": "Permittivities are relative and at fixed strain, for one domain with classical ions at 0 K, and have no part from moving walls, hopping defects or carriers. a, b and c are the conventional axes of the ideal perovskite structure, as this cell deforms them. Where it shears them, values along a, b and c are along the three perpendicular directions that lie nearest to them. A mean is a third of the trace. A numerical range is for every force constant being 0.1 eV/Å² stiffer or softer, and a permittivity is given as over a value where a direction that carries a dipole is too flat to resolve. The permittivity between two fields is the change in electric displacement over the change in field, each applied to the relaxed cell. An axis's soft mode is the lowest transverse vibration that gives at least a tenth of the ions' permittivity along it, or else the one that gives most. Where several give about a tenth, a slight change in the forces can change which that is. A negative frequency is an imaginary one. A polar distortion is one that allows a polarisation which the ions on their ideal sites wouldn't, and may be only a dopant's off-centring. Shifts are from the nearest ideal sites, less the anions' mean shift. Their polarisation has no part from the electrons, and includes that of the atoms that move around a dopant or vacancy, which isn't ferroelectricity. Space groups hold within 0.012 Å, and coordinations are Hoppe's effective ones. A cell's framework is the bonds of the cations on Ti's sites, up to 1.3 times each one's mean length. The cell counts as its phase while it keeps most of the ideal framework's bonds, gains few others, and keeps roughly its shape, so it may be tilted, distorted, or rebuilt around a dopant.", "known_errors": ["Against measurements, where the first method is judged by marks that were set beforehand. In these checks alone, a cell with any polar distortion counts as having a 1/ε of 0, since none of the measured crystals is ferroelectric.", "1/ε of titanates and KTaO₃ at room temperature, in r²SCAN+rVV10, PBEsol and the LDA: 5 values are off by a mean 46%, 61% and 32%, or with signs −43%, −61% and −12% (mark 20%). That misses. Scored again afterwards, with each polar cell's own permittivity: 5 values are off by a mean 36%, 42% and 32%, or with signs −33%, −41% and −12%.", "1/ε of rutile, titanates and BaZrO₃ under 50 K, in r²SCAN+rVV10, PBEsol and the LDA: 6 values are off by a mean 32%, 49% and 31%, or with signs −27%, −49% and −2.7% (mark 20%). That misses.", "1/ε between undoped oxides or their axes, in r²SCAN+rVV10, PBEsol and the LDA: 20 changes are off by 23%, 24% and 26% of their mean size (mark 50%); the sign is right in 20, 20 and 20 of 20 (mark 80%). That passes. Scored again afterwards, with each polar cell's own permittivity: 20 changes are off by 24%, 26% and 26% of their mean size; the sign is right in 20, 19 and 20 of 20.", "Whether a crystal, alloy or strained film is ferroelectric when cold, in r²SCAN+rVV10, PBEsol and the LDA: it's right in 17, 15 and 17 of 19 (mark 80%). That passes.", "SrTiO₃'s permittivity between ±1 MV/cm at room temperature, from a fit that is probably extrapolated, and which of two directions in rutile a field lowers more, in r²SCAN+rVV10, PBEsol and the LDA: 1 value is off by 39%, 54% and 17%, or with signs 39%, 54% and 17% (mark 30%); the sign is right in 1, 1 and 1 of 1 (mark 100%). That misses.", "Undoped oxides' soft modes at room temperature, in r²SCAN+rVV10, PBEsol and the LDA: 11 values are off by a mean 17%, 27% and 15%, or with signs −14%, −27% and −9% (mark 15%). That misses.", "Undoped oxides' lattice constants at room temperature, in r²SCAN+rVV10, PBEsol and the LDA: 12 values are off by a mean 0.2%, 0.3% and 1.2%, or with signs −0.2%, −0.3% and −1.2% (mark 0.5%). That passes.", "Undoped oxides' optical permittivity, which for the first method is PBEsol's on its structure, in r²SCAN+rVV10, PBEsol and the LDA: 7 values are off by a mean 15%, 16% and 15%, or with signs 15%, 16% and 15% (mark 10%). That misses.", "Undoped oxides' gaps, mostly optical ones, in HSE06, the dielectric-dependent hybrid, r²SCAN+rVV10, PBEsol and the LDA: 18 values are off by a mean 8%, 6%, 29%, 42% and 40%, or with signs −2.6%, 3.0%, −29%, −42% and −40% (mark 10%); 11 changes are off by 38%, 20%, 38%, 48% and 43% of their mean size (mark 50%); the sign is right in 10, 11, 10, 9 and 10 of 11 (mark 80%). That passes.", "No superlattice has a check against measurements.", "Undoped SrTiO₃ is slightly ferroelectric here in r²SCAN+rVV10 and PBEsol, but not in the LDA, so a change that undoes this can raise its permittivity. The real crystal isn't polar even when cold, because of its ions' quantum motion, which is left out here.", "A ferroelectric cell's permittivity is that of one frozen domain. So a dopant or strain that makes it more polar can lower it here, and yet raise it at room temperature, by bringing the Curie point nearer. No such permittivity has a check against measurements.", "A finer k-mesh moved a soft mode's force constant by up to 0.1 eV/Å² in rutile, anatase and SrTiO₃, which is about 3% of a permittivity of 100, and 30% of one of 1,000. Equivalent axes can differ by as much. Four cases were repeated whole on finer meshes, which moved their gaps by under 1%.", "In the first 63 repeats in Quantum ESPRESSO, with other potentials, PBEsol's 1/ε differed by a median 3%. Soft crystals differed more: KTaO₃'s permittivity was about 330 here and 2,500 there, and BaO's 109 and 75.", "The learned potential slightly favours polar forms. Of the first 135 cells that were searched again from another seed, two ended lower, by 1 and 4 meV per formula unit. "], "doubts": ["Some of these results are doubtful; see the notes after them."], "principal_static_permittivities": {"r²SCAN+rVV10": [132, 327, 670], "LDA": [128, 215, 240]}, "optical_permittivity_along_a_b_c": {"LDA": [6.3, 6.3, 6.32]}, "soft_mode_along_a_b_c_per_cm": {"r²SCAN+rVV10": [81, 81, 62], "LDA": [103, 103, 102]}, "its_share_of_the_ions'_permittivity": {"r²SCAN+rVV10": [0.63, 0.63, 0.99], "LDA": [0.51, 0.51, 0.91]}, "gap_eV": {"r²SCAN+rVV10": 2.65, "LDA": 2.28, "HSE06": 3.8, "dielectric-dependent hybrid": 3.72}, "dielectric-dependent_hybrid's_share_of_exact_exchange": 0.16, "space_group": {"r²SCAN+rVV10": "Pmn2_1, with a polar distortion", "PBEsol": "Pmn2_1, with a polar distortion", "LDA": "Pmn2_1, with a polar distortion"}, "a_b_c_A": {"r²SCAN+rVV10": [3.861, 3.861, 3.849], "LDA": [3.818, 3.818, 3.805]}, "angles_deg": {"r²SCAN+rVV10": [90.0, 90.0, 90.1], "LDA": [90.0, 90.0, 90.3]}, "volume_per_formula_unit_A3": {"r²SCAN+rVV10": 57.36, "LDA": 55.47}, "polarisation_of_the_ions'_shifts_by_formal_charges_uC_per_cm2": {"r²SCAN+rVV10": 8.8, "LDA": 6.4}, "what_explains_them_in_r²SCAN+rVV10": {"by_element": {"Sr": {"shortest_bond_A": 2.464, "coordination": 10.3, "largest_shift_A": 0.07}, "Ca": {"shortest_bond_A": 2.42, "coordination": 8.3, "largest_shift_A": 0.19}, "Ti": {"shortest_bond_A": 1.915, "coordination": 5.9, "largest_shift_A": 0.06}, "O": {"largest_shift_A": 0.39}}, "framework's_bonds": {"ideal": 48, "lost": 0, "new": 0}, "valence_edge": {"elements'_shares": {"O": 0.96}}, "conduction_edge": {"elements'_shares": {"Ti": 0.95}}}, "changes": {"from": "perovskite SrTiO₃, stress-free", "the gap, in eV": {"r²SCAN+rVV10": 0.27, "LDA": 0.3, "HSE06": 0.31, "dielectric-dependent hybrid": 0.3, "methods_agree_on_the_sign": "yes"}}, "r²SCAN+rVV10_structure": {"cell_A": [[7.721, -0.005, 0.0], [-0.005, 7.721, 0.0], [0.0, 0.0, 7.698]], "fractional_positions": {"Sr": "0.9939 0.0061 0.0000; 0.0061 0.4939 0.5000; 0.5061 0.9939 0.5000; 0.4939 0.5061 0.0000", "Ca": "0.0115 0.9786 0.5000; 0.9786 0.5115 0.0000; 0.4786 0.0115 0.0000; 0.5115 0.4786 0.5000", "Ti": "0.2451 0.2485 0.2494; 0.2451 0.2485 0.7506; 0.2485 0.7451 0.2506; 0.2485 0.7451 0.7494; 0.7485 0.2451 0.2506; 0.7485 0.2451 0.7494; 0.7451 0.7485 0.2494; 0.7451 0.7485 0.7506", "O": "0.2809 0.2682 0.0000; 0.0018 0.2837 0.2148; 0.2330 0.0022 0.2233; 0.2124 0.2196 0.5000; 0.0018 0.2837 0.7852; 0.2330 0.0022 0.7767; 0.2196 0.7124 0.0000; 0.0022 0.7330 0.2767; 0.2837 0.5018 0.2852; 0.2682 0.7809 0.5000; 0.0022 0.7330 0.7233; 0.2837 0.5018 0.7148; 0.7196 0.2124 0.0000; 0.5022 0.2330 0.2767; 0.7837 0.0018 0.2852; 0.7682 0.2809 0.5000; 0.5022 0.2330 0.7233; 0.7837 0.0018 0.7148; 0.7809 0.7682 0.0000; 0.5018 0.7837 0.2148; 0.7330 0.5022 0.2233; 0.7124 0.7196 0.5000; 0.5018 0.7837 0.7852; 0.7330 0.5022 0.7767"}}, "notes_on_the_results": {"doubts": ["In PBEsol a vibration that carries a dipole is so soft that the static permittivity normal to the layers is uncertain by more than 20%.", "The functionals differ more than twofold on the static permittivity normal to the layers.", "In r²SCAN+rVV10, PBEsol and the LDA the cell is polar, so its permittivity may be a frozen ferroelectric's, and far from that at room temperature."]}, "run_times": ["a search with the learned potential PET-MAD, 3 runs (20 to 40 atoms): 93 to 166 s each on 16 vCPUs (AMD EPYC).", "PBEsol relaxation in VASP, 2 runs (40 atoms): 351 to 456 s each on 32 vCPUs (AMD EPYC).", "PBEsol forces on displaced atoms in VASP, 3 runs (40 atoms): 1,211 to 1,451 s each on 32 vCPUs (AMD EPYC).", "r²SCAN+rVV10 relaxation in VASP (40 atoms): 1,318 s on 32 vCPUs (AMD EPYC).", "PBEsol permittivity and Born charges by perturbation theory in VASP, 2 runs (40 atoms): 2,157 to 2,302 s each on 32 vCPUs (AMD EPYC, Intel Xeon).", "r²SCAN+rVV10 forces on displaced atoms in VASP, 4 runs (40 atoms): 821 to 1,241 s each on 32 vCPUs (AMD EPYC, Intel Xeon).", "r²SCAN+rVV10 relaxation under constant forces in VASP, 5 runs (40 atoms): 707 to 2,208 s each on 32 vCPUs (AMD EPYC, Intel Xeon).", "r²SCAN+rVV10 levels on a fine mesh in VASP (40 atoms): 682 s on 32 vCPUs (Intel Xeon).", "PBEsol relaxation under constant forces in VASP, 3 runs (40 atoms): 359 to 1,294 s each on 32 vCPUs (AMD EPYC, Intel Xeon).", "PBEsol levels on a fine mesh in VASP, 2 runs (40 atoms): 558 to 644 s each on 32 vCPUs (AMD EPYC).", "LDA relaxation in VASP (40 atoms): 769 s on 32 vCPUs (AMD EPYC).", "LDA forces on displaced atoms in VASP, 2 runs (40 atoms): 338 to 1,347 s each on 32 vCPUs (AMD EPYC).", "LDA permittivity and Born charges by perturbation theory in VASP (40 atoms): 1,705 s on 32 vCPUs (Intel Xeon).", "LDA relaxation under constant forces in VASP, 2 runs (40 atoms): 406 to 423 s each on 32 vCPUs (AMD EPYC, Intel Xeon).", "LDA levels on a fine mesh in VASP (40 atoms): 546 s on 32 vCPUs (AMD EPYC).", "HSE06 single point in VASP, 3 runs (20 to 40 atoms): 371 to 767 s each on 32 vCPUs (AMD EPYC).", "dielectric-dependent hybrid single point in VASP (40 atoms): 913 s on 32 vCPUs (AMD EPYC).", "PBEsol relaxation in VASP, 4 runs (20 atoms): 103 to 316 s each on 16 vCPUs (AMD EPYC, Intel Xeon).", "PBEsol forces on displaced atoms in VASP, 4 runs (20 atoms): 582 to 1,289 s each on 16 vCPUs (AMD EPYC).", "r²SCAN+rVV10 relaxation in VASP, 3 runs (20 atoms): 293 to 1,237 s each on 16 vCPUs (AMD EPYC).", "PBEsol permittivity and Born charges by perturbation theory in VASP, 2 runs (20 atoms): 872 to 1,308 s each on 16 vCPUs (AMD EPYC).", "r²SCAN+rVV10 forces on displaced atoms in VASP, 6 runs (20 atoms): 498 to 1,066 s each on 16 vCPUs (AMD EPYC, Intel Xeon).", "LDA relaxation in VASP, 2 runs (20 atoms): 141 to 856 s each on 16 vCPUs (AMD EPYC).", "LDA forces on displaced atoms in VASP, 4 runs (20 atoms): 135 to 623 s each on 16 vCPUs (AMD EPYC).", "PBEsol levels on a fine mesh in VASP, 2 runs (20 atoms): 107 to 176 s each on 16 vCPUs (AMD EPYC, Intel Xeon)."]}